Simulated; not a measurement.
{"formula": "LaNi5Sn2", "space_group": "Immm", "property": "Mössbauer parameters", "of": {"nucleus": "119Sn"}, "method": {"name": "r²SCAN", "program": "dft", "known_error": "In our tests its isomer shifts missed 27 measured ones by 0.12 mm/s on average, and its splittings were typically a quarter off, and too large for tin(II)."}, "notes": ["The parameters are for atoms at rest. Velocities are for the γ ray of 23.87 keV. The splitting has the sign of eQVzz, for the excited level's tabulated quadrupole moment Q of −132 mb (Stone, IAEA, INDC(NDS)-0833, 2021).", "The isomer shift is against CaSnO₃ or SnO₂, from the density at the nucleus by a straight line that is fitted to the measured shifts of 27 sites. How well it ranks similar crystals hasn't been tested.", "Spin–orbit coupling is left out, which can move the gradients at and beside Sn. In our tests it moved some heavy elements' by next to nothing, and Bi's in Bi₂Se₃ by over half."], "structure": {"cell": {"a": 3.919, "b": 6.438, "c": 10.516}, "sites": [["La", "2a", 0, 0, 0], ["Ni", "2d", 0.5, 0, 0.5], ["Ni", "8l", 0, 0.1836, 0.3856], ["Sn", "4j", 0.5, 0, 0.2611]], "relaxed_in": "r²SCAN", "starting_structure": "a guess, made by putting other elements into a known structure and scaling its cell"}, "values": {"sites": {"Sn": {"isomer_shift_mm_per_s": 1.7, "quadrupole_splitting_mm_per_s": 1.1, "Vzz_1e21_V_per_m2": -13.1, "asymmetry": 0.3, "Vzz_axis": "along c (towards a neighbouring Ni)"}}}, "ground_state": {"method": "r²SCAN", "program": "dft", "energy_above_hull_meV_per_atom": 148, "magnetic_order": "none"}, "notes_on_the_results": {"notes": ["By Löwdin's projections, Sn's valence shell holds 1.47 s and 3.03 p electrons, of which the p orbital along the axis of Vzz holds 1.09 electrons, and the two across it 0.97 each on average. These counts move charge from anions to cations, so they compare only between sites with like neighbours, and to about 0.03 electron. In our tests an imbalance of under 0.2 electron followed the gradient poorly. In a few test crystals an s electron was worth about +3.6 mm/s of shift, and a p electron −0.4."]}, "run_times": {"this_property": ["r²SCAN single point with electric field gradients, 2 runs (8 atoms): 16 s (1,536 k-points) and 23 s (3,072 k-points) on 16 vCPUs (AMD EPYC).", "r²SCAN single point (8 atoms, 800 k-points): 37 s on 4 vCPUs (AMD EPYC).", "Together these used 13 vCPU-minutes."]}}